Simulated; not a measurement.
{"formula": "RbK3S2", "space_group": "Pmc2_1", "property": "effective masses", "method": {"name": "r²SCAN+rVV10 without spin–orbit coupling or phonons, as the bare bands' conductivity masses, averaged over each edge's carriers at 300 K", "program": "The DFT code and BoltzTraP2 26.3.1", "known_error": "We have no test on bands as narrow as its holes', whose masses depend strongly on the functional, and whose real carriers often hop as small polarons, while in our tests the electrons' masses of 12 semiconductors were 8% off HSE06's."}, "notes": ["A carrier's mass is the harmonic mean over directions.", "The distance to the next band is the least at one k-point, among the states within 0.1 eV of the edge.", "The remaining notes are on the crystal's structure and ground state.", "The gap in r²SCAN+rVV10 is typically 20 to 30% too narrow, by our tests."], "values": {"electron_mass_mₑ": 0.34, "electron_masses_by_direction_mₑ": {"along b": 0.33, "along c": 0.33, "along a": 0.35}, "electron_density_of_states_mass_mₑ": 0.33, "effective_density_of_conduction_states_at_300_K_per_cm3": 4.8e+18, "conduction_bottom_at": "Γ", "distance_to_the_next_conduction_band_eV": 1.2, "hole_mass_mₑ": 4.1, "hole_masses_by_direction_mₑ": {"along a": 1.9, "along c": 6.9, "along b": 17}, "hole_density_of_states_mass_mₑ": 4.2, "effective_density_of_valence_states_at_300_K_per_cm3": 2.2e+20, "valence_top_at": "Γ", "distance_to_the_next_valence_band_eV": 0.01}, "structure": {"cell": {"a": 4.907, "b": 9.423, "c": 7.985}, "sites": [["Rb", "2a", 0, 0.0682, 0], ["K", "2a", 0, 0.3266, 0.3748], ["K", "2b", 0.5, 0.1762, 0.6745], ["K", "2b", 0.5, 0.4254, 0.0461], ["S", "2a", 0, 0.3618, 0.7674], ["S", "2b", 0.5, 0.1432, 0.2804]], "relaxed_in": "r²SCAN+rVV10", "starting_structure": "a calculated one from the Alexandria database"}, "ground_state": {"method": "r²SCAN+rVV10", "program": "dft", "energy_above_hull_meV_per_atom": 6, "magnetic_order": "none"}, "run_times": {"this_property": ["r²SCAN+rVV10 single point with band energies, 6 runs (12 atoms, 45 k-points): from 10 s (bands at 36 k-points) to 59 s (bands at 320 k-points) on 16 vCPUs (Intel Xeon), summing to 2.4 min.", "BoltzTraP2, band interpolation and Boltzmann transport (12 atoms, 10 bands, 315 irreducible k-points): 14 s on 4 vCPUs (AMD EPYC).", "Together these used 39 vCPU-minutes."]}}